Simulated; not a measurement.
{"formula": "CaAcAgTe3", "space_group": "P2_1/m", "property": "point defect", "of": {"defect": "interstitial H"}, "method": {"name": "r²SCAN+rVV10 supercell at one k-point, searched from several starting structures in PBEsol, corrected for its size, and set against HSE06's band edges", "program": "VASP 6.6.1, with our DFT code for the band edges and the permittivity, and pydefect 0.10.1 for the correction", "known_error": "Hydrogen's levels were 0.07 eV from measured ones on average in eight semiconductors; formation energies were 0.5 eV off for Schottky and Frenkel pairs, nearly all in halides, and a like calculation of neutral oxygen vacancies was 0.8 eV off."}, "notes": ["Charges from +1 to −1 were calculated, in a supercell of 48 atoms whose images lie 11.8 Å apart. There, at one mean-value k-point, away from Γ, VASP relaxed eleven defect structures with PBEsol, and then, with r²SCAN+rVV10, the best at each charge that the defect held. A relaxation stops, often at its first step in the second functional, once it is predicted to gain under 4 meV more in the first or 8 meV in the second, and that gain is counted. One that runs out of steps may have up to 50 meV left. The size correction (after Kumagai and Oba) uses a static permittivity of 12.0 to 15.8 by axis.", "H₂ is taken as no richer than at 1000 K and 1 bar, and all else is at 0 K.", "Only its likeliest places were calculated, so a lower one may have been missed. Only the nearest neighbours are listed, so longer bonds may be left out.", "The remaining notes are on the crystal's structure and ground state.", "r²SCAN+rVV10 puts Cu's and Ag's filled d levels too high, so such a compound's gap is typically 0.6 to 1.1 eV too narrow, and can close.", "With spin–orbit coupling a gap in r²SCAN+rVV10 is usually too narrow, so it needn't be nearer the real one than the gap without."], "structure": {"cell": {"a": 9.079, "b": 4.47, "c": 9.881, "beta": 103.24}, "sites": [["Ag", "2e", 0.0786, 0.25, 0.0779], ["Ca", "2e", 0.6677, 0.25, 0.6609], ["Ac", "2e", 0.1873, 0.25, 0.7414], ["Te", "2e", 0.093, 0.25, 0.3696], ["Te", "2e", 0.5739, 0.25, 0.3353], ["Te", "2e", 0.7505, 0.25, 0.9899]], "relaxed_in": "r²SCAN+rVV10", "starting_structure": "a calculated one from the Alexandria database"}, "values": {"host_band_gap_eV": 1.48, "stable_charges": [1, -1], "further_charges_may_be_stable": true, "transition_levels": [{"charges": "+1/-1", "above_valence_band_eV": 0.92, "below_conduction_band_eV": 0.56}], "formation_energy_with_fermi_level_at_valence_band_top_eV": {"+1": 1.07, "0": 2.04, "-1": 2.9}, "formation_energy_with_fermi_level_in_mid_gap_eV": 1.81, "growth_for_these_energies": {"favours_the_defect": "most", "chemical_potentials_from_elements_at_0_K_eV": {"H": -0.71}, "in_equilibrium_with": ["H₂ gas at 1000 K and 1 bar"]}, "capture_of_a_carrier": {"charge_before": -1, "captures": "hole", "zero_phonon_line_eV": 0.86, "relaxation_energy_eV": 0.51, "mean_phonon_energy_meV": 31, "huang_rhys_factor": null, "classical_barrier_to_nonradiative_capture_eV": 0.06, "emission_peak_if_radiative_eV": null, "emission_width_at_300_K_eV": null}}, "ground_state": {"method": "r²SCAN+rVV10", "program": "our DFT code", "energy_above_hull_meV_per_atom": 21, "magnetic_order": "none"}, "notes_on_the_results": {"notes": ["Aligned by the mean electrostatic potential, HSE06's valence-band top lies 0.26 eV below r²SCAN+rVV10's, and its conduction-band bottom 0.08 eV above r²SCAN+rVV10's, whose gap is 1.13 eV with the supercell's settings. These values leave out spin–orbit coupling, which narrows the ground state's gap by 0.21 eV. Unless it is said below, a deep level stays put while those edges move, so its depth changes by that edge's shift.", "The level (+1/−1) takes more than one electron at once, but there the charge 0 lies 0.05 eV higher, so near that a negative U isn't shown.", "At a charge of +1, it has 1 Te at 1.69 Å. At a charge of −1, it has 1 Ac at 2.28 Å, 1 Ca at 2.32 Å and 3 Ag at 2.48 to 2.65 Å.", "At a charge of −1 the defect can capture a hole from the valence-band top, which frees 0.86 eV. The atoms then move, by 6.8 amu^½ Å in mass-weighted distance, and give 0.51 eV to phonons, so the emission peaks at 0.35 eV. Of that relaxation, 0.09 eV is the correction for the cell's size, mostly for the ions' polarisation beyond it. The motion and its forces are only those within the cell. By the forces that set off that motion, the phonons' mean energy is 31 meV, and so the Huang–Rhys factor is 17. That makes the band 0.30 eV wide at half its height in the cold, and 0.41 eV at 300 K. The two states' parabolas cross 0.06 eV up, which is the classical barrier to capture without light. Any error in HSE06's gap passes into these energies. This capture is at the level (0/−1), 0.86 eV above the valence-band top and 0.61 eV below the conduction-band bottom. That isn't among the levels above, since the state at a charge of 0 misses being stable by 0.05 eV where it comes nearest. In that state, with one unpaired electron and 71% of the atoms' spin on two Te, one H and two Ag, it has 2 Ag at 1.84 to 1.92 Å and 1 Ac at 2.45 Å. Stiff modes rule the phonons' mean energy, and far softer ones the atoms' motion, so that Huang–Rhys factor can't be trusted. By these energies so much of what the capture frees goes to phonons that it would hardly give light, so its peak and width are only for information. In our tests in GaN, this method's emission peaks were 0.15 to 0.9 eV too low."]}, "run_times": {"this_property": ["Our DFT code, r²SCAN single point, 2 runs (12 atoms): 26 s (30 k-points) and 66 s (100 k-points) on 4 vCPUs (Intel Xeon).", "Our DFT code, r²SCAN single point with band energies (12 atoms, 30 k-points, bands at 68 k-points): 12 s on 16 vCPUs (AMD EPYC).", "Our DFT code, r²SCAN single point with band energies, 3 runs (12 atoms): from 30 s (30 k-points, bands at 20 k-points) to 34 s (48 k-points, bands at 4 k-points) on 4 vCPUs (Intel Xeon), summing to 98 s.", "Our DFT code, HSE06 single point with band energies (12 atoms, 30 k-points, bands at 3 k-points): 2.8 min on 32 vCPUs (Intel Xeon).", "Our DFT code, r²SCAN DFPT Γ-point phonons, permittivity and Born charges with their ground state (12 atoms, 72 k-points, 192-point k-mesh for the field's response in a reduced basis): 14 min on 16 vCPUs (AMD EPYC).", "pydefect, finite-size charge corrections, 12 runs: 2 to 5 s each on 4 vCPUs (Intel Xeon), summing to 37 s.", "Its runs, timed or not, include those on the perfect crystal, and any on an element, but not those behind its hull of competing phases."]}}